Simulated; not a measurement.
{"formula": "TlS", "space_group": "I4/mcm", "property": "relaxed structure and ground state", "method": {"name": "MS2", "program": "VASP 6.6.1", "in_general": "The crystal is relaxed with density functional theory in VASP, a plane-wave PAW code, using MS2, a meta-GGA functional, with spin. DFT starts from a learned potential's guess (PET-MAD or PET-OMat) where that lies near the starting structure, and from the starting structure too where the guess goes far. A few collinear magnetic orders are tried wherever a moment survives, and the relaxation keeps the starting symmetry unless such an order lowers it. All this is at 0 K, for perfectly ordered crystals, without zero-point energy, spin–orbit coupling, a Hubbard U or long-range dispersion forces. VASP gives the energies, forces and stresses, and our own optimiser moves the atoms and the cell, with the stress corrected for the finite cutoff. In our tests, runs on one structure settled in states up to 0.17 eV per atom apart, and volumes were up to 8% too small.", "caveats": ["Spin–orbit coupling, which is left out, may narrow or close this gap. In our tests on 202 insulators with thallium, pooled over methods from PBE and r²SCAN to hybrids and G₀W₀, it took 0.15 eV off the gap in the median, and up to 1.0."]}, "structure": {"cell": {"a": 7.815, "c": 6.847}, "sites": [["Tl", "4a", 0, 0, 0.25], ["Tl", "4b", 0, 0.5, 0.25], ["S", "8h", 0.1735, 0.6735, 0]], "relaxed_in": "MS2", "starting_structure": "a measured one from the Crystallography Open Database", "before_relaxation": {"space_group": "I4/mcm", "cell": {"a": 7.786, "c": 6.8}, "sites": [["Tl", "4a", 0, 0, 0.25], ["Tl", "4b", 0, 0.5, 0.25], ["S", "8h", 0.179, 0.679, 0]]}}, "values": {"volume_Å3_per_atom": 26.14, "density_g_per_cm3": 7.51, "formation_energy_eV_per_atom": -0.22, "band_gap_eV": 0.71, "least_direct_gap_eV": 1.09, "magnetic_order": "none"}, "measured": ["Measured at an unlisted temperature: a = 7.786 Å and c = 6.800 Å (Hahn and Klingler, Zeitschrift für anorganische und allgemeine Chemie 260, 110, 1949; COD 1538054). The relaxed volume is 1.4% larger. In the measured cell, the relaxed fractional coordinates put every atom within 0.07 Å of its measured place."], "notes_on_the_results": {"notes": ["Relaxed TlS: space group I4/mcm, 8 atoms in the primitive cell, 26.14 Å³ per atom, 7.51 g/cm³", "Neighbours: Tl1 has 8 S at 3.36 Å and 2 Tl at 3.42 Å [TlS₈ square antiprism]. Tl2 has 4 S at 2.57 Å [TlS₄ tetrahedron, angles 96 to 116°]. S has 6 Tl (2 at 2.57 and 4 at 3.36 Å, the nearest two 84° apart).", "Formation energy: −0.220 eV per atom, from hcp Tl (space group P6_3/mmc) and orthorhombic S₈ (space group Fddd).", "Magnetism: no moments survive from a start with parallel spins.", "Band gap (MS2): 0.71 eV, indirect, from the zone-boundary point k = (1, 0, 0) to a point near k = (0.5, 0.5, 0.26). The least direct gap is 1.09 eV, at the zone-boundary point k = (1, 0, 0). Spin–orbit coupling, which is left out, may narrow or close this gap. In our tests on 202 insulators with thallium, pooled over methods from PBE and r²SCAN to hybrids and G₀W₀, it took 0.15 eV off the gap in the median, and up to 1.0. Here k is in the reciprocal axes of the conventional cell."]}, "run_times": {"this_calculation": ["VASP, MS2 single point (8 atoms, 3×3×3 k-mesh, spin-polarised, light settings): 81 s on 4 vCPUs (Intel Xeon).", "The learned potential PET-OMat, finite-difference Hessian to precondition DFT's relaxation, 2 runs (8 atoms): 10 to 12 s each on 4 vCPUs.", "VASP, MS2 relaxation (8 atoms, 3×3×3 k-mesh, 3 steps): 3.2 min on 4 vCPUs (AMD EPYC).", "VASP, MS2 relaxation (8 atoms, 5×5×5 k-mesh, 3 steps): 3.6 min on 16 vCPUs (AMD EPYC).", "VASP, MS2 single point with band energies (8 atoms, 5×5×5 k-mesh, bands at 70 k-points): 7.6 min on 4 vCPUs (Intel Xeon).", "Together these used 1.8 vCPU-hours."]}}